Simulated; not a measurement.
{"formula": "C17H12ClNO5", "space_group": "P-1", "property": "electric field gradients and quadrupole couplings", "method": {"name": "r²SCAN+rVV10", "program": "dft", "known_error": "In our tests on 74 crystals, 83 quadrupole couplings of various elements lay typically 10% from the measured ones, and within 25% four times in five, though small ones can be far off."}, "notes": ["The gradients are for atoms at rest. Vzz is the tensor's principal value of largest size. A coupling is the size of eQVzz/h, for the isotope's tabulated quadrupole moment Q (Stone, IAEA, INDC(NDS)-0833, 2021). A site's number counts its element's sites in the structure's order.", "Our tests had no ²H, and no ¹⁴N in a molecule. Where water or a CH₃, NH₃ or NH₄ group turns, a measured coupling is an average, and can be far smaller.", "The remaining notes are on the crystal's structure and ground state.", "In a crystal of molecules, the gap in r²SCAN+rVV10 was typically 35 to 45% narrower than by G₀W₀ in our tests."], "caution": "Some of these results are doubtful; see the notes after them.", "structure": {"cell": {"a": 6.871, "b": 9.658, "c": 11.924, "alpha": 111.46, "beta": 95.31, "gamma": 96.6}, "sites": [["C", "2i", 0.0037, 0.292, 0.1452], ["C", "2i", 0.0346, 0.6693, 0.4385], ["C", "2i", 0.0414, 0.3044, 0.3607], ["C", "2i", 0.0919, 0.6873, 0.5566], ["C", "2i", 0.1226, 0.1676, 0.0906], ["C", "2i", 0.1688, 0.3367, 0.5954], ["C", "2i", 0.2216, 0.7736, 0.1735], ["C", "2i", 0.2372, 0.3578, 0.7225], ["C", "2i", 0.2426, 0.314, 0.3936], ["C", "2i", 0.2663, 0.7119, 0.7314], ["C", "2i", 0.2632, 0.6293, 0.1127], ["C", "2i", 0.3031, 0.3282, 0.5124], ["C", "2i", 0.3208, 0.085, 0.9336], ["C", "2i", 0.3565, 0.8786, 0.2691], ["C", "2i", 0.4383, 0.5892, 0.1491], ["C", "2i", 0.4262, 0.3084, 0.7526], ["C", "2i", 0.469, 0.1633, 0.6948], ["H", "2i", 0.0935, 0.4013, 0.1649], ["H", "2i", 0.1233, 0.7193, 0.9215], ["H", "2i", 0.1376, 0.6624, 0.3737], ["H", "2i", 0.0854, 0.8062, 0.1456], ["H", "2i", 0.1612, 0.5481, 0.036], ["H", "2i", 0.2491, 0.0392, 0.8393], ["H", "2i", 0.3474, 0.3082, 0.3301], ["H", "2i", 0.3291, 0.993, 0.3132], ["H", "2i", 0.3262, -0.0038, 0.9688], ["H", "2i", 0.4589, 0.3342, 0.5417], ["H", "2i", 0.4688, 0.1448, 0.9419], ["H", "2i", 0.4732, 0.4773, 0.103], ["O", "2i", 0.1371, 0.0634, 0.1221], ["O", "2i", 0.1438, 0.4188, 0.8045], ["O", "2i", 0.2065, 0.1936, 0.0026], ["O", "2i", 0.2797, 0.6982, 0.6131], ["O", "2i", 0.4076, 0.7217, 0.8034], ["N", "2i", 0.0704, 0.7117, 0.7469], ["Cl", "2i", 0.2927, 0.0247, 0.5845]], "relaxed_in": "r²SCAN+rVV10", "starting_structure": "a measured one from the Crystallography Open Database"}, "values": {"sites": {"C1": {"Vzz_1e21_V_per_m2": 3.4, "asymmetry": 0.32}, "C2": {"Vzz_1e21_V_per_m2": 2.39, "asymmetry": 0.17}, "C3": {"Vzz_1e21_V_per_m2": -2.81, "asymmetry": 0.08}, "C4": {"Vzz_1e21_V_per_m2": -3.32, "asymmetry": 0.85}, "C5": {"Vzz_1e21_V_per_m2": 3.38, "asymmetry": 0.93}, "C6": {"Vzz_1e21_V_per_m2": 1.82, "asymmetry": 0.4}, "C7": {"Vzz_1e21_V_per_m2": 3.47, "asymmetry": 0.08}, "C8": {"Vzz_1e21_V_per_m2": 4.5, "asymmetry": 0.12}, "C9": {"Vzz_1e21_V_per_m2": 2.27, "asymmetry": 0.46}, "C10": {"Vzz_1e21_V_per_m2": -2.38, "asymmetry": 0.17}, "C11": {"Vzz_1e21_V_per_m2": 3.05, "asymmetry": 0.03}, "C12": {"Vzz_1e21_V_per_m2": 2.97, "asymmetry": 0.06}, "C13": {"Vzz_1e21_V_per_m2": 5.18, "asymmetry": 0.08}, "C14": {"Vzz_1e21_V_per_m2": 2.64, "asymmetry": 0.32}, "C15": {"Vzz_1e21_V_per_m2": 3.26, "asymmetry": 0.24}, "C16": {"Vzz_1e21_V_per_m2": 1.88, "asymmetry": 0.39}, "C17": {"Vzz_1e21_V_per_m2": -3.43, "asymmetry": 0.69}, "H1": {"Vzz_1e21_V_per_m2": 2.65, "asymmetry": 0.09, "isotope": "2H", "quadrupole_coupling_size_MHz": 0.183, "highest_NQR_line_MHz": 0.141}, "H2": {"Vzz_1e21_V_per_m2": 2.66, "asymmetry": 0.08, "isotope": "2H", "quadrupole_coupling_size_MHz": 0.184, "highest_NQR_line_MHz": 0.142}, "H3": {"Vzz_1e21_V_per_m2": 2.86, "asymmetry": 0.05, "isotope": "2H", "quadrupole_coupling_size_MHz": 0.198, "highest_NQR_line_MHz": 0.151}, "H4": {"Vzz_1e21_V_per_m2": 2.84, "asymmetry": 0.05, "isotope": "2H", "quadrupole_coupling_size_MHz": 0.197, "highest_NQR_line_MHz": 0.15}, "H5": {"Vzz_1e21_V_per_m2": 2.86, "asymmetry": 0.06, "isotope": "2H", "quadrupole_coupling_size_MHz": 0.198, "highest_NQR_line_MHz": 0.151}, "H6": {"Vzz_1e21_V_per_m2": 2.76, "asymmetry": 0.09, "isotope": "2H", "quadrupole_coupling_size_MHz": 0.191, "highest_NQR_line_MHz": 0.148}, "H7": {"Vzz_1e21_V_per_m2": 2.77, "asymmetry": 0.08, "isotope": "2H", "quadrupole_coupling_size_MHz": 0.192, "highest_NQR_line_MHz": 0.148}, "H8": {"Vzz_1e21_V_per_m2": 2.86, "asymmetry": 0.06, "isotope": "2H", "quadrupole_coupling_size_MHz": 0.198, "highest_NQR_line_MHz": 0.151}, "H9": {"Vzz_1e21_V_per_m2": 2.76, "asymmetry": 0.07, "isotope": "2H", "quadrupole_coupling_size_MHz": 0.191, "highest_NQR_line_MHz": 0.146}, "H10": {"Vzz_1e21_V_per_m2": 2.88, "asymmetry": 0.06, "isotope": "2H", "quadrupole_coupling_size_MHz": 0.199, "highest_NQR_line_MHz": 0.153}, "H11": {"Vzz_1e21_V_per_m2": 2.77, "asymmetry": 0.09, "isotope": "2H", "quadrupole_coupling_size_MHz": 0.191, "highest_NQR_line_MHz": 0.147}, "H12": {"Vzz_1e21_V_per_m2": 2.81, "asymmetry": 0.06, "isotope": "2H", "quadrupole_coupling_size_MHz": 0.194, "highest_NQR_line_MHz": 0.149}, "O1": {"Vzz_1e21_V_per_m2": -14.2, "asymmetry": 0.02, "isotope": "17O", "quadrupole_coupling_size_MHz": 8.76, "highest_NQR_line_MHz": 2.63}, "O2": {"Vzz_1e21_V_per_m2": -17.9, "asymmetry": 0.25, "isotope": "17O", "quadrupole_coupling_size_MHz": 11.1, "highest_NQR_line_MHz": 3.28}, "O3": {"Vzz_1e21_V_per_m2": 15.7, "asymmetry": 0.37, "isotope": "17O", "quadrupole_coupling_size_MHz": 9.74, "highest_NQR_line_MHz": 2.85}, "O4": {"Vzz_1e21_V_per_m2": 14.7, "asymmetry": 0.5, "isotope": "17O", "quadrupole_coupling_size_MHz": 9.13, "highest_NQR_line_MHz": 2.62}, "O5": {"Vzz_1e21_V_per_m2": -12.1, "asymmetry": 0.48, "isotope": "17O", "quadrupole_coupling_size_MHz": 7.5, "highest_NQR_line_MHz": 2.16}, "N": {"Vzz_1e21_V_per_m2": -8.29, "asymmetry": 0.05, "isotope": "14N", "quadrupole_coupling_size_MHz": 4.1, "highest_NQR_line_MHz": 3.13}, "Cl": {"Vzz_1e21_V_per_m2": 35.2, "asymmetry": 0.15, "Vzz_axis": "towards a neighbouring C", "isotope": "35Cl", "quadrupole_coupling_size_MHz": 69.6, "highest_NQR_line_MHz": 34.9}}}, "ground_state": {"method": "r²SCAN+rVV10", "program": "dft", "energy_above_hull_meV_per_atom": 265, "magnetic_order": "none"}, "notes_on_the_results": {"notes": ["By Löwdin's projections, Cl's p orbital along the axis of Vzz holds 1.28 electrons, and the two across it 1.94 each on average. These counts move charge from anions to cations, so they compare only between sites with like neighbours, and to about 0.03 electron. In our tests such counts followed large changes of a gradient, but not always those of about 10%.", "Where the asymmetry is near 1, Vzz's sign and axis say little.", "The remaining notes are on the crystal's structure and ground state.", "Its volume ends 8% smaller than in the measured structure from which it began. The calculation leaves out thermal and zero-point expansion."]}, "run_times": {"this_property": ["r²SCAN+rVV10 single point with electric field gradients (72 atoms, 60 k-points): 68 s on 16 vCPUs (Intel Xeon).", "r²SCAN+rVV10 single point (72 atoms, 60 k-points): 31 s on 16 vCPUs (AMD EPYC).", "Together these used 26 vCPU-minutes."]}}